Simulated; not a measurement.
{"formula": "Ce4FeO10", "space_group": "P2/c", "property": "magnetic ordering temperature, exchange couplings and magnons", "method": {"name": "r²SCAN linear response, with a classical Monte Carlo", "program": "The DFT code and UppASD 6.0.2"}, "notes": ["The spins are turned slightly, with all the electrons free to relax, and the energy is mapped on E = −Σ J e·e over pairs of unit vectors, so a positive J favours parallel spins.", "The response leaves out the U with which the crystal was relaxed.", "The Curie–Weiss temperature is much rougher than an ordering temperature, and can have the wrong sign where couplings compete.", "A coupling's neighbours are the number of such pairs that an atom of its first site has, on average.", "With the same couplings, quantum spins S would have mean-field and Curie–Weiss temperatures (S + 1)/S times as large as these classical ones.", "An element's sites are numbered as they come in the structure.", "The remaining notes are on the crystal's structure and ground state.", "In our tests on oxides, the gap in r²SCAN with a U missed measured ones by 0.5 eV on average, and was about as often too wide as too narrow.", "r²SCAN+U can choose the wrong magnetic order, or give one to a crystal that really has none."], "caution": "Some of these results are doubtful; see the notes after them.", "structure": {"cell": {"a": 15.126, "b": 3.827, "c": 6.634, "beta": 97.1}, "sites": [["Ce", "4g", 0.1844, 0.249, 0.1611], ["Ce", "4g", 0.3948, 0.2501, 0.5536], ["Fe", "2e", 0, 0.7212, 0.25], ["O", "4g", 0.0265, 0.2573, 0.1121], ["O", "4g", 0.1313, 0.2493, 0.8122], ["O", "4g", 0.2372, 0.2503, 0.5089], ["O", "4g", 0.3421, 0.2497, 0.2054], ["O", "4g", 0.4475, 0.2501, 0.9018]], "relaxed_in": "r²SCAN+U (U = 1 eV on Ce and 2.5 eV on Fe)", "starting_structure": "a calculated one from the Alexandria database"}, "values": {"neel_temperature_K": 246, "mean_field_temperature_K": 526, "curie_weiss_temperature_K": -395, "model_keeps_the_order": true, "magnon_bandwidth_meV": 81, "fastest_magnon_speed_km_per_s": 32, "mean_spins_with_what_they_induce_μB": {"Fe": 4.29}, "chief_couplings": [{"pair": "Fe–Fe", "distance_Å": 3.72, "neighbours": 2, "spins": "opposed", "J_meV": -32.2}, {"pair": "Fe–Fe", "distance_Å": 3.83, "neighbours": 2, "spins": "opposed", "J_meV": -29.0}, {"pair": "Fe–Fe", "distance_Å": 3.94, "neighbours": 2, "spins": "parallel", "J_meV": -7.8}, {"pair": "Fe–Fe", "distance_Å": 6.44, "neighbours": 2, "spins": "parallel", "J_meV": -2.2}, {"pair": "Fe–Fe", "distance_Å": 6.63, "neighbours": 2, "spins": "parallel", "J_meV": 17.4}, {"pair": "Fe–Fe", "distance_Å": 7.66, "neighbours": 6, "spins": "67% opposed", "J_meV": 1.3}]}, "ground_state": {"method": "r²SCAN+U", "program": "dft", "energy_above_hull_meV_per_atom": 124, "magnetic_order": "antiferromagnetic"}, "notes_on_the_results": {"notes": ["In this calculation it is an insulator. The moment on O1 (0.44 μB) counts as induced, and not as a spin. Induced moments are by Hirshfeld's partitioning.", "All of one atom's couplings add up to: Fe +136 meV. In such a sum each counts as positive where it favours this order. The model fades them out between 7 and 14 Å, and each sum is of the faded ones, though the chief couplings are given whole. In the model, parallel spins lie 119 meV per spin above this order, with the structure held.", "In the model this order is stable against every small turn, so no spiral, canting or other order lies lower.", "In one direction its order has next to no stiffness, since its layers or chains are hardly coupled or since couplings cancel, and a lone layer or chain of such spins never quite orders. So the Monte Carlo's figure is only an estimate: the temperature at which the order spreads across the finite sample that was simulated, or across one of its layers. Whether and where the real crystal orders would depend on its anisotropy and on quantum fluctuations, which are left out.", "The magnons are from linear spin-wave theory without anisotropy. The long waves' speed in the slowest direction couldn't be settled.", "The response is on a k-mesh of 42 points, with a smearing of 0.05 eV.", "For Cr, Mn, Fe and Ni, r²SCAN's couplings are usually too strong (judging by Alaei et al., arXiv:2504.15764). Classical spins order too low, which partly hides that in the temperature.", "The remaining notes are on the crystal's structure and ground state.", "The crystal's relaxation began in space group R-3m with 15 atoms in the primitive cell, and didn't keep that symmetry.", "Against the structure on which the magnetic orders were first compared, the lowest one's relaxation strains the crystal by up to 1.5% and shifts atoms by up to 0.15 Å."]}, "run_times": {"this_property": ["r²SCAN single point (60 atoms, 25 k-points, spin-polarised, light settings): 37 s on 16 vCPUs (Intel Xeon).", "r²SCAN single point with exchange couplings (60 atoms, 42 k-points, spin-polarised): 7.6 min on 16 vCPUs (Intel Xeon).", "UppASD, classical Heisenberg Monte Carlo temperature scan with the model's ground state and spin waves (4 spins and 104 couplings per cell, supercells of some thousands of spins): 2.1 min on 2 vCPUs (AMD EPYC).", "Together these used 2.3 vCPU-hours."]}}